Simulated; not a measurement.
{"formula": "CsLiPbCl4", "space_group": "P2_1/m", "property": "relaxed structure and formation energy", "method": {"name": "r²SCAN+rVV10", "program": "dft"}, "notes": ["A learned potential took the relaxation's first steps, and DFT finished it. No distortion of lower symmetry was looked for, except any that an order of spins or orbitals brings, so the crystal may be unstable against one.", "The values with spin–orbit coupling rest on a further run, with no atom moved. All the others leave it out. In our tests on four compounds of Pb, formation energies lay 0.12 eV per atom below measured enthalpies on average without the coupling, and 0.03 below with it.", "The hull is built from a list of measured and predicted phases of these elements, in the same method. Most of those were relaxed by a learned potential and then loosely by DFT, which in a few left the potential's cell as it was.", "Without spin–orbit coupling, which lowers free atoms of Tl, Pb, Bi and Po, the cohesive energy is too high.", "A label such as Cl1 counts that element's sites, in the structure's order.", "The formation energy is relative to bcc Cs, bcc Li, fcc Pb and Cl₂ molecules.", "Our list of phases has no other structure of this formula, so none was compared.", "Without spin–orbit coupling, the gap in r²SCAN+rVV10 of a halide of Tl or Pb is typically about 10% too narrow.", "With spin–orbit coupling a gap in r²SCAN+rVV10 is usually too narrow, so it needn't be nearer the real one than the gap without."], "caution": "Some of these results are doubtful; see the notes after them.", "values": {"formation_energy_eV_per_atom": -1.895, "energy_above_hull_meV_per_atom": 25, "cohesive_energy_eV_per_atom": 3.43, "band_gap_eV": 4.33, "gap_is_direct": false, "least_direct_gap_eV": 4.45, "density_g_per_cm3": 4.11, "volume_Å3_per_atom": 28.24, "magnetic_order": "none", "formation_energy_with_spin_orbit_eV_per_atom": -1.849, "band_gap_with_spin_orbit_eV": 3.71, "least_direct_gap_with_spin_orbit_eV": 3.81, "dimensions_of_bonding": 3, "is_polar": false, "nearest_neighbours_Å": {"Li–Cl": 2.28, "Pb–Cl": 2.84, "Cs–Cl": 3.29}, "neighbours": {"Cs": "9 Cl at 3.29 to 3.89 Å and 1 Li at 3.64 Å [2 more Cl at 4.54 Å]", "Li": "4 Cl (2 at 2.28 and 2 at 2.32 Å) [LiCl₄ tetrahedron, angles 101 to 117°]", "Pb": "6 Cl (1 at 2.84, 4 at 2.95 and 1 at 2.98 Å) [PbCl₆ trigonal prism]", "Cl1": "1 Li at 2.28 Å, 1 Pb at 2.98 Å and 4 Cs (2 at 3.60, 1 at 3.66 and 1 at 3.89 Å)", "Cl2": "1 Li at 2.28 Å, 1 Pb at 2.84 Å and 1 Cs at 3.29 Å", "Cl3": "1 Li at 2.32 Å, 2 Pb at 2.95 Å and 2 Cs at 3.56 and 3.68 Å"}, "shortest_distances_of_other_pairs_Å": {"Li–Pb": 3.47}, "lowest_mixture_of_other_formulas": [{"formula": "CsPb2Cl5", "space_group": "I4/mcm", "share_of_atoms": 0.571, "formation_energy_eV_per_atom": -1.71, "structure_is_from": "the Materials Project"}, {"formula": "Cs3Li2Cl5", "space_group": "Imm2", "share_of_atoms": 0.238, "formation_energy_eV_per_atom": -2.257, "structure_is_from": "the Materials Project"}, {"formula": "LiCl", "space_group": "Fm-3m", "share_of_atoms": 0.191, "formation_energy_eV_per_atom": -2.126, "structure_is_from": "the Materials Project"}], "energy_above_that_mixture_meV_per_atom": 25}, "structure": {"cell": {"a": 6.44, "b": 6.975, "c": 10.015, "beta": 118.51}, "sites": [["Cs", "2e", 0.1533, 0.25, 0.4314], ["Li", "2e", 0.6666, 0.25, 0.8074], ["Pb", "2e", 0.2755, 0.25, 0.9568], ["Cl", "2e", 0.841, 0.25, 0.6557], ["Cl", "2e", 0.9347, 0.25, 0.0596], ["Cl", "4f", 0.4196, 0.5062, 0.781]], "relaxed_in": "r²SCAN+rVV10", "before_relaxation": {"source": "a calculated one from the Alexandria database", "space_group": "P2_1/m", "cell": {"a": 6.912, "b": 7.181, "c": 9.433, "beta": 109.52}, "sites": [["Cs", "2e", 0.2312, 0.25, 0.4392], ["Li", "2e", 0.7285, 0.25, 0.8257], ["Pb", "2e", 0.2799, 0.25, 0.9563], ["Cl", "2e", 0.9269, 0.25, 0.6684], ["Cl", "2e", 0.9511, 0.25, 0.0719], ["Cl", "4f", 0.4959, 0.5004, 0.7936]]}}, "notes_on_the_results": {"notes": ["The crystal's relaxation moved far from the starting structure.", "Through its 4 Cl, Li shares edges with 2 Pb, and corners with 2 Pb. Through its 6 Cl, Pb shares edges with 2 Li and 2 Pb, and corners with 2 Li. That count leaves out Cs.", "No moments survive from a start with parallel spins.", "The band gap is indirect, from a point near k = (0, 0.3, 0.5) to a point near k = (0.5, 0.3, 0). The least direct gap lies at a point near k = (0.5, 0.3, 0). Here k is in the reciprocal axes of the conventional cell."], "on_the_method": {"known_error": "On compounds with a large volume per atom in our tests, it missed measured formation enthalpies by 0.06 eV per atom and volumes by 1.7% on average. Its competing phases and elements may have used any of our builds. Put on one zero, their energies agreed within 0.13 meV per atom in nine of ten, but about one magnetic run in fifty ended in another state."}}, "run_times": {"relaxation_and_ground_state": ["The learned potential PET-MAD, first guess at the structure, which DFT may not use (14 atoms): 9 s on 4 vCPUs (Intel Xeon).", "r²SCAN+rVV10 single point, 2 runs (14 atoms): 11 s (18 k-points) and 18 s (24 k-points, spin-polarised) on 4 vCPUs (Intel Xeon).", "r²SCAN+rVV10 single point (14 atoms, 112 k-points): 13 s on 16 vCPUs (Intel Xeon).", "r²SCAN+rVV10 relaxation, 2 runs (14 atoms, 24 k-points): 8 s (2 steps) and 25 s (9 steps) on 16 vCPUs (Intel Xeon).", "r²SCAN+rVV10 single point with band energies, 2 runs (14 atoms, 24 k-points): 8 s (bands at 63 k-points) and 15 s (bands at 80 k-points) on 16 vCPUs (Intel Xeon).", "r²SCAN+rVV10+SOC single point with band energies, 2 runs (14 atoms, 18 k-points): 12 s (with a search for the band edges over many further k-points) and 21 s (bands at 16 k-points) on 16 vCPUs (Intel Xeon).", "Together these used 30 vCPU-minutes."]}}